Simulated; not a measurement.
{"formula": "Ti3AlC2", "space_group": "P6_3/mmc", "property": "sound speeds, the Debye temperature, and rough estimates of the thermal conductivity", "method": {"name": "Christoffel's equation for sound, starting from the crystal as relaxed in rVV10", "program": "VASP 6.6.1", "run_in": "rVV10", "by_quantity": ["Debye temperature, longitudinal speed of sound, transverse speed of sound: rVV10, from the elastic constants"], "in_general": "The elastic constants, from strained cells in the ground state's own method, give the speeds and the Debye temperature. Cahill's model gives the conductivity of a glass, and Slack's formula a rough one for the crystal, with no scattering calculated and the anharmonicity guessed from Poisson's ratio. In our test on 51 measured crystals, with r²SCAN's elastic constants, Slack's was typically off by a factor of 2.6, either way. The ground state's own program gives the stresses. Our own scripts fit the elastic constants to them, and apply the published formulas."}, "structure": {"cell": {"a": 3.091, "c": 18.676}, "sites": [["Ti", "2a", 0, 0, 0], ["Ti", "4f", "1/3", "2/3", 0.1276], ["Al", "2b", 0, 0, 0.25], ["C", "4f", "1/3", "2/3", 0.5697]], "relaxed_in": "rVV10", "starting_structure": "a calculated one from the Materials Project"}, "values": {"longitudinal_sound_speed_of_a_polycrystal_in_km/s": 8.8, "shear_sound_speed_of_a_polycrystal_in_km/s": 5.48, "Debye_mean_of_the_sound_speeds_in_km/s": 6.03, "highest_sound_speed_in_any_direction_in_km/s": 9.09, "lowest_sound_speed_in_any_direction_in_km/s": 5.33, "acoustic_impedance_of_a_polycrystal_in_MRayl": 36.8, "Debye_temperature_from_the_elastic_constants_in_K": 767, "least_lattice_thermal_conductivity_at_300_K_by_Cahill's_model_in_W/(m_K)": 1.44, "lattice_thermal_conductivity_at_300_K_by_Slack's_formula_in_W/(m_K)": null}, "notes_on_the_results": {"notes": ["Sound, from the elastic constants by VASP's rVV10: in a polycrystal 8.80 km/s lengthwise and 5.48 in shear, from a bulk modulus of 156 GPa, a shear modulus of 126 GPa and a density of 4.18 g/cm³. Its acoustic impedance is 36.8 MRayl.", "The three waves' speeds in km/s are 9.09, 5.69 and 5.33 along a; 8.36, 5.33 and 5.33 along c. Over all directions they range from 5.33 to 9.09.", "Debye temperature: 767 K, from a mean speed of 6.03 km/s, which is over the single crystal's directions and weights the slowest waves most.", "Cahill's model gives 1.44 W/(m K) at 300 K for the conductivity that its lattice would have as a glass, which is roughly the least that it could have.", "In rVV10 it is a metal, whose electrons carry and scatter heat, so Slack's estimate is left out."]}, "run_times": {"this_calculation": ["The learned potential PET-OMat, finite-difference Hessian to precondition DFT's relaxation, 4 runs (12 atoms): 5 s each on 4 vCPUs (AMD EPYC), summing to 20 s.", "VASP, rVV10 relaxation in a fixed cell for the elastic constants, 4 runs (12 atoms, 1,083 k-points, 3 steps): 8.3 to 21 min each on 16 vCPUs, summing to 57 min.", "Together these used 15 vCPU-hours."]}}